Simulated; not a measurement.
{"formula": "SiC", "crystal": "3C-SiC", "space_group": "F-43m", "property": "how much a point defect lowers the lattice thermal conductivity", "of": {"defect": "Au on Si's site", "site": "4a (0, 0, 0)", "charge": 0, "unpaired_electrons": 3, "guest's_distance_from_that_site_in_r²SCAN_Å": 0.0, "masses_amu": {"Au": 197.0, "Si": 28.1}, "1e20_per_cm3_as_percent_of_the_atoms": 0.1}, "series": ["Defects on Si's site in 3C-SiC, at a charge of 0, as scatterers of heat", "Au on Si's site in 3C-SiC, at each charge, as a scatterer of heat", "Au on Si's site in different crystals, at a charge of 0, as a scatterer of heat"], "method": {"programs": "VASP 6.6.1 for the forces, phono3py 4.13 for three-phonon scattering and the Boltzmann equation, FourPhonon 1.3 for four-phonon scattering, and our own scripts for the sum over the three lowest branches, isotope scattering (by Tamura's formula), relaxations, force constants and T-matrix", "steps": ["The defect's spin and starting structure were taken from a separate search of ours in VASP, among several structures. By that search's energies in r²SCAN, set against HSE06's band edges, this is its stable charge for Fermi levels from 0.83 to 1.84 eV above the valence-band top, in a gap of 2.23 eV.", "It was relaxed in r²SCAN in supercells of 64 and 216 sites, and from r²SCAN's structure in HSE06 and in PBEsol in 64, each at that method's own lattice constants, with its spin held. Since one k-point can distort a defect in the small supercell, r²SCAN relaxed it there with 4 symmetric ones, and the force that one alone then leaves was taken out of the other two methods' relaxations. Its distances and stretching constants are given for the large supercell in r²SCAN, and for the small one in the other two. ", "In each of those, force constants were calculated for the guest and its first neighbours, and for any far-moved or spin-bearing atoms and their neighbours, by moves of ±0.02 Å, with symmetry used for equivalent atoms. In r²SCAN's small supercell that was done for the nearest 17 atoms, out to about the second neighbours, and every method takes the outer ones' part from there. HSE06 and PBEsol take the change from the small supercell to the large one from r²SCAN. Further out, to about 8 Å, the change in the force constants comes from the defect's strain and the pure crystal's third-order constants.", "Each phonon's rate of scattering is the T-matrix's, which holds to all orders for one defect in an endless crystal (after Mingo and others, 2010). It's averaged over the defect's orientations, multiplied by the concentration, and added to the phonon's other rates. A rate that is given for a frequency is a weighted mean over the phonons within about 12% of it, each scaled to it as the fourth power (or within about 20% and as the square, for the pure crystal's). So near a sharp resonance it can be far from the rate at that very frequency. Mass and bonds interfere, so their separate parts don't add up to the whole. A resonance here is a frequency at which one scattering channel's phase shift rises through an odd multiple of π/2, where that channel scatters as strongly as it can. It may be sharp or very broad, and is counted only if the shift goes on by at least 0.1π before it falls back. The shifts are found with the crystal's spectrum smoothed over about 0.2% of its highest frequency, so a resonance that needs a sharper feature of that spectrum, such as a flat band's edge, isn't counted. In 200 tests on coarser grids of frequencies and wavevectors, 96% gave the same result within 3%. In the others the lowest resonance moved by up to 60%, or was found on only one grid.", "The pure crystal was relaxed in each method, at 0 K and with no thermal expansion. HSE06's was relaxed in r²SCAN with the hybrid's change in the forces and stress added, as found in a supercell of 64 atoms.", "Its harmonic force constants come from moving each atom by ±0.02 Å, in r²SCAN in a supercell of 216 atoms. HSE06's and PBEsol's are those, plus the method's own difference from r²SCAN in 64 atoms. Each supercell has one k-point, away from Γ, and a cutoff of 420 eV. The dipoles' long-range part has VASP's Born charges in PBEsol, and the electronic permittivity in r²SCAN from our DFT code. It's multiplied by 1.02 in HSE06 and 0.92 in PBEsol, as fitted to their distant force constants.", "Its third- and fourth-order constants were fitted to the forces in small, randomly shaken supercells, in r²SCAN and in PBEsol. HSE06 has no fit of its own. It takes r²SCAN's, with the third order multiplied by 1.02, the ratio of the two methods' cubic forces in one shaken supercell.", "The conductivity is the lattice's alone, with three-phonon, four-phonon and natural isotope scattering, and is a mean over directions unless one is named. Relaxation times were summed over a mesh of 29,791 wavevectors, except in the three lowest branches, which our own script summed over 6,000 distinct ones that crowd towards Γ. There the three- and four-phonon rates are interpolated, with the three-phonon ones near Γ calculated on meshes two and four times as fine. For longer waves than were calculated, both are taken to fall as the square of the frequency. What the full solution of the Boltzmann equation adds to the relaxation times' result was taken from a mesh of 9,261 wavevectors, and the tunnelling between branches was added."], "known_error": "This method missed our pass mark against measurements at 300 K. For 11 impurities that give few free carriers, r²SCAN's added thermal resistivity is typically off by a factor of 1.6, either way, where the mark was 1.5. The worst three are off by 2.5 to 3, and the conductivity itself typically by 22%. Of 21 pairs of their samples that differ clearly, 15 are in the right order. A twelfth impurity gave no result. The change in the force constants is cut off beyond the nearest atoms, in every method alike. Against r²SCAN's own forces for a frozen sound wave, on ten dopants, that put the bonds' part of the scattering off by about 10% in the middle of the acoustic band, and by a typical factor of 1.5 (2.7 at worst) at the lowest frequencies tested, either way. Against published calculations of 12 defects, r²SCAN's added resistivity is within 40% for nine. For three shallow dopants it's about two to four times smaller than theirs, which we haven't explained."}, "results": {"r²SCAN": {"mean_conductivity_at_300_K_W_per_m_K": {"pure": 477, "1e17 per cm³": 474, "1e18 per cm³": 453, "1e19 per cm³": 359, "1e20 per cm³": 156, "1e21 per cm³": 33.9}, "defects_per_cm3_that_lower_it_by": {"a tenth": 2.5e+18, "half": 4.1e+19}, "with_1e20_defects_per_cm3": {"fall_at_300_K_percent": 67, "added_thermal_resistivity_at_300_K_m_K_per_kW": 4.3, "conductivity_at_300_K_with_part_of_the_scattering_W_per_m_K": {"the change of mass alone": 153, "the change of the bonds alone": 282}, "other_conductivities_W_per_m_K": {"at 200 K": {"pure": 921, "with_defects": 185}, "at 400 K": {"pure": 317, "with_defects": 134}, "at 600 K": {"pure": 190, "with_defects": 103}, "with boundaries that limit free paths to 20 nm, at 300 K": {"pure": 37.9, "with_defects": 30.4}, "with boundaries that limit free paths to 100 nm, at 300 K": {"pure": 115, "with_defects": 68.4}, "with boundaries that limit free paths to 1000 nm, at 300 K": {"pure": 282, "with_defects": 109}}, "below_which_half_of_the_heat_is_carried_by_relaxation_times_at_300_K": {"frequency_THz": {"pure": 5.7}, "free_path_nm": {"pure": 470}}, "mean_scattering_rates_of_phonons_at_300_K_per_ns": {"2 THz": {"by_the_defects": 8.5, "by_their_mass_alone": 3.9, "by_their_bonds_alone": 0.073, "in_the_pure_crystal": 1.9}, "3 THz": {"by_the_defects": 1200, "by_their_mass_alone": 54, "by_their_bonds_alone": 0.43, "in_the_pure_crystal": 9.2}, "4 THz": {"by_the_defects": 75, "by_their_mass_alone": 800, "by_their_bonds_alone": 1.8, "in_the_pure_crystal": 8.1}, "6 THz": {"by_the_defects": 37, "by_their_mass_alone": 130, "by_their_bonds_alone": 30, "in_the_pure_crystal": 25}, "8 THz": {"by_the_defects": 64, "by_their_mass_alone": 64, "by_their_bonds_alone": 140, "in_the_pure_crystal": 28}, "12 THz": {"by_the_defects": 97, "by_their_mass_alone": 63, "by_their_bonds_alone": 81, "in_the_pure_crystal": 100}}}, "lowest_resonance": {"frequency_THz": 3.0}, "the_guest's_neighbours": [{"to": "4 C", "distance_Å": 2.13, "stretching_constant_eV_per_Å2": 6.2}], "Si's_neighbours_in_the_pure_crystal": [{"to": "4 C", "distance_Å": 1.89, "stretching_constant_eV_per_Å2": 10.0}], "principal_stiffnesses_against_moving_that_atom_alone_eV_per_Å2": {"Au": [12.6, 12.6, 12.6], "Si in the pure crystal": [26.3, 26.3, 26.3]}}, "HSE06": {"mean_conductivity_at_300_K_W_per_m_K": {"pure": 517, "1e17 per cm³": 513, "1e18 per cm³": 489, "1e19 per cm³": 383, "1e20 per cm³": 161, "1e21 per cm³": 34.6}, "defects_per_cm3_that_lower_it_by": {"a tenth": 2.3e+18, "half": 3.7e+19}, "with_1e20_defects_per_cm3": {"fall_at_300_K_percent": 69, "added_thermal_resistivity_at_300_K_m_K_per_kW": 4.3, "conductivity_at_300_K_with_part_of_the_scattering_W_per_m_K": {"the change of mass alone": 159, "the change of the bonds alone": 297}, "other_conductivities_W_per_m_K": {"at 200 K": {"pure": 986, "with_defects": 188}, "at 400 K": {"pure": 344, "with_defects": 139}, "at 600 K": {"pure": 207, "with_defects": 108}, "with boundaries that limit free paths to 20 nm, at 300 K": {"pure": 39.1, "with_defects": 31.2}, "with boundaries that limit free paths to 100 nm, at 300 K": {"pure": 121, "with_defects": 70.4}, "with boundaries that limit free paths to 1000 nm, at 300 K": {"pure": 305, "with_defects": 112}}, "below_which_half_of_the_heat_is_carried_by_relaxation_times_at_300_K": {"frequency_THz": {"pure": 5.8}, "free_path_nm": {"pure": 510}}, "mean_scattering_rates_of_phonons_at_300_K_per_ns": {"2 THz": {"by_the_defects": 8.2, "by_their_mass_alone": 3.9, "by_their_bonds_alone": 0.076, "in_the_pure_crystal": 1.9}, "3 THz": {"by_the_defects": 1200, "by_their_mass_alone": 54, "by_their_bonds_alone": 0.44, "in_the_pure_crystal": 8.5}, "4 THz": {"by_the_defects": 84, "by_their_mass_alone": 780, "by_their_bonds_alone": 1.8, "in_the_pure_crystal": 7.4}, "6 THz": {"by_the_defects": 39, "by_their_mass_alone": 130, "by_their_bonds_alone": 30, "in_the_pure_crystal": 22}, "8 THz": {"by_the_defects": 66, "by_their_mass_alone": 65, "by_their_bonds_alone": 140, "in_the_pure_crystal": 28}, "12 THz": {"by_the_defects": 99, "by_their_mass_alone": 64, "by_their_bonds_alone": 82, "in_the_pure_crystal": 91}}}, "lowest_resonance": {"frequency_THz": 3.0}, "the_guest's_neighbours": [{"to": "4 C", "distance_Å": 2.11, "stretching_constant_eV_per_Å2": 6.8}], "Si's_neighbours_in_the_pure_crystal": [{"to": "4 C", "distance_Å": 1.88, "stretching_constant_eV_per_Å2": 10.5}], "principal_stiffnesses_against_moving_that_atom_alone_eV_per_Å2": {"Au": [13.2, 13.2, 13.2], "Si in the pure crystal": [27.0, 27.0, 27.0]}}, "PBEsol": {"mean_conductivity_at_300_K_W_per_m_K": {"pure": 463, "1e17 per cm³": 459, "1e18 per cm³": 439, "1e19 per cm³": 345, "1e20 per cm³": 148, "1e21 per cm³": 32.7}, "defects_per_cm3_that_lower_it_by": {"a tenth": 2.4e+18, "half": 3.9e+19}, "with_1e20_defects_per_cm3": {"fall_at_300_K_percent": 68, "added_thermal_resistivity_at_300_K_m_K_per_kW": 4.6, "conductivity_at_300_K_with_part_of_the_scattering_W_per_m_K": {"the change of mass alone": 147, "the change of the bonds alone": 273}, "other_conductivities_W_per_m_K": {"at 200 K": {"pure": 892, "with_defects": 177}, "at 400 K": {"pure": 306, "with_defects": 126}, "at 600 K": {"pure": 182, "with_defects": 97.1}, "with boundaries that limit free paths to 20 nm, at 300 K": {"pure": 37.5, "with_defects": 29.8}, "with boundaries that limit free paths to 100 nm, at 300 K": {"pure": 113, "with_defects": 66.3}, "with boundaries that limit free paths to 1000 nm, at 300 K": {"pure": 279, "with_defects": 105}}, "below_which_half_of_the_heat_is_carried_by_relaxation_times_at_300_K": {"frequency_THz": {"pure": 5.5}, "free_path_nm": {"pure": 510}}, "mean_scattering_rates_of_phonons_at_300_K_per_ns": {"2 THz": {"by_the_defects": 11, "by_their_mass_alone": 4.8, "by_their_bonds_alone": 0.083, "in_the_pure_crystal": 2.6}, "3 THz": {"by_the_defects": 1100, "by_their_mass_alone": 77, "by_their_bonds_alone": 0.49, "in_the_pure_crystal": 8.7}, "4 THz": {"by_the_defects": 68, "by_their_mass_alone": 810, "by_their_bonds_alone": 2.0, "in_the_pure_crystal": 7.2}, "6 THz": {"by_the_defects": 39, "by_their_mass_alone": 110, "by_their_bonds_alone": 41, "in_the_pure_crystal": 25}, "8 THz": {"by_the_defects": 80, "by_their_mass_alone": 64, "by_their_bonds_alone": 120, "in_the_pure_crystal": 32}, "12 THz": {"by_the_defects": 110, "by_their_mass_alone": 69, "by_their_bonds_alone": 86, "in_the_pure_crystal": 100}}}, "lowest_resonance": {"frequency_THz": 2.9}, "the_guest's_neighbours": [{"to": "4 C", "distance_Å": 2.11, "stretching_constant_eV_per_Å2": 7.2}], "Si's_neighbours_in_the_pure_crystal": [{"to": "4 C", "distance_Å": 1.89, "stretching_constant_eV_per_Å2": 10.1}], "principal_stiffnesses_against_moving_that_atom_alone_eV_per_Å2": {"Au": [13.2, 13.2, 13.2], "Si in the pure crystal": [25.2, 25.2, 25.2]}}}, "agreement": "At 300 K, 1e20 of these defects per cm³ lower the mean conductivity by 67% in r²SCAN, 69% in HSE06 and 68% in PBEsol. So the methods agree closely on the added resistivity, whose largest value is 1.07 times the smallest. Beside that of the Si that it replaces, the guest's mean stiffness is 52% lower in r²SCAN, 51% lower in HSE06 and 48% lower in PBEsol. In every method the change of mass alone scatters more than that of the bonds. The lowest resonance is at 3.0 THz in r²SCAN, 3.0 THz in HSE06 and 2.9 THz in PBEsol.", "structure": {"host": {"cell_in_Å": {"r²SCAN": {"a": 4.354}, "HSE06": {"a": 4.344}, "PBEsol": {"a": 4.358}}, "sites_in_r²SCAN": [["Si", "4a", 0.0, 0.0, 0.0], ["C", "4c", 0.25, 0.25, 0.25]], "starting_structure": "a measured one from the Crystallography Open Database"}, "the_guest's_place_in_r²SCAN_as_fractions_of_the_cell": [0.0, 0.0, 0.0], "nearby_atoms_in_r²SCAN_in_Å_from_the_guest_with_x_along_a_and_y_in_the_plane_of_a_and_b": [["Au", 0.0, 0.0, 0.0], ["C", 1.23, 1.23, 1.23], ["C", -1.23, -1.23, 1.23], ["C", -1.23, 1.23, -1.23], ["C", 1.23, -1.23, -1.23], ["Si", 2.2, 2.2, 0.0], ["Si", 0.0, 2.2, -2.2], ["Si", 2.2, 0.0, -2.2], ["Si", -2.21, -2.21, 0.0], ["Si", -2.21, -0.01, -2.2], ["Si", 2.2, -0.01, 2.21], ["Si", 0.0, -2.21, 2.21], ["Si", 2.2, -2.21, 0.01], ["Si", -0.01, -2.21, -2.2], ["Si", -2.21, 2.2, 0.01], ["Si", -2.21, 0.0, 2.21], ["Si", -0.01, 2.2, 2.21]]}, "notes": {"on all the methods": ["These values are for this defect alone, spread at random, with no clusters or precipitates. The higher concentrations may be far more than the crystal can dissolve.", "Scattering by the defect's spin, or by its hopping between equivalent distortions, is left out.", "Spin–orbit coupling is left out.", "In r²SCAN, the added resistivity at 1e20 per cm³ changes by 7.4% without the finest mesh of wavevectors, by relaxation times, and by 1.5% if the second neighbours' own force constants come from the strain alone.", "In the small supercell, one k-point leaves a force of up to 0.23 eV/Å in r²SCAN on the structure that was relaxed with several. So the defect feels its periodic images strongly there, and the other methods' differences from r²SCAN are less sure.", "The pure crystal's own force constants and scattering rates were calculated once beforehand, in 93 core-hours, which the runs below leave out."]}, "run_times": ["r²SCAN relaxation in VASP, 2 runs (64 to 216 atoms): 387 to 1,383 s each on 32 vCPUs (AMD EPYC).", "r²SCAN relaxation in VASP (64 atoms): 72 s on 16 vCPUs (AMD EPYC).", "r²SCAN force constants in VASP (64 atoms): 814 s on 16 vCPUs (AMD EPYC).", "the change in the force constants, and the supercell's stability, 4 runs: 1 to 2 s each on 4 vCPUs (AMD EPYC, Intel Xeon).", "r²SCAN force constants in VASP, 2 runs (216 atoms): 1,394 to 2,993 s each on 32 vCPUs (AMD EPYC, Intel Xeon).", "the T-matrix, and the Boltzmann equation in phono3py, 3 runs: 326 to 434 s each on 16 vCPUs (AMD EPYC, Intel Xeon).", "the scattering's phase shifts, for any resonances, 3 runs: 84 to 133 s each on 16 vCPUs (AMD EPYC, Intel Xeon).", "HSE06 relaxation in VASP (64 atoms): 330 s on 16 vCPUs (AMD EPYC).", "HSE06 single point, with the orbitals' phases, in VASP (64 atoms): 741 s on 16 vCPUs (AMD EPYC).", "HSE06 force constants in VASP (64 atoms): 1,110 s on 16 vCPUs (AMD EPYC).", "PBEsol relaxation in VASP (64 atoms): 137 s on 16 vCPUs (AMD EPYC).", "PBEsol force constants in VASP (64 atoms): 259 s on 16 vCPUs (AMD EPYC)."]}